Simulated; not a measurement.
{"formula": "RbBiNiCl6", "space_group": "P312", "property": "electric field gradients and quadrupole couplings", "method": {"name": "r²SCAN+U+rVV10 (U = 2.4 eV on Ni)", "program": "our DFT code", "known_error": "In our tests on 74 crystals, none a known magnet or with a U, 83 quadrupole couplings lay typically 10% from the measured ones, but small ones can be far off, and in four salts with nearly degenerate d orbitals Fe's Mössbauer splittings were mostly 1.6 to 3 times too large."}, "notes": ["The gradients are for atoms at rest. Vzz is the tensor's principal value of largest size. A coupling is the size of eQVzz/h, for the isotope's tabulated quadrupole moment Q (Stone, IAEA, INDC(NDS)-0833, 2021, and for Bi arXiv:2503.19488). The gradients are calculated with harder PAW data than usual, which can change the gradients at elements other than Bi by about a tenth.", "Spin–orbit coupling is left out, which can move the gradients at and beside Bi. In our tests it moved some heavy elements' by next to nothing, and Bi's in Bi₂Se₃ by over half.", "The gradient at Ni is less sure than the known error says. In our repeats of gradients over 0.3 × 10²¹ V/m² that passed our other checks, our DFT code's and VASP's sizes differed by over a quarter at 17 of 48 sites of Ni and 12 of 44 of Ir, against 4% of all others.", "The gradients are those of the magnetic state, whose order, uneven filling of the orbitals or slight distortion can give a site a gradient or an asymmetry that the structure's symmetry forbids. Where it makes a site's atoms differ, the largest is given. An NQR line leaves out the hyperfine field of that order, which would split it.", "The remaining notes are on the crystal's structure and ground state.", "In our tests on five chlorides and bromides, the gap in r²SCAN with a U was up to 1.5 eV too narrow.", "With spin–orbit coupling a gap in r²SCAN+U+rVV10 is usually too narrow, so it needn't be nearer the real one than the gap without.", "r²SCAN+U+rVV10 can choose the wrong magnetic order, or give one to a crystal that really has none."], "caution": "The crystal's structure or ground state is in some doubt; see the notes after the results.", "structure": {"cell": {"a": 6.677, "c": 7.093}, "sites": [["Rb", "1a", 0, 0, 0], ["Bi", "1d", "1/3", "2/3", 0.5], ["Ni", "1f", "2/3", "1/3", 0.5], ["Cl", "6l", 0.3832, 0.033, 0.7038]], "relaxed_in": "r²SCAN+U+rVV10 (U = 2.4 eV on Ni)", "starting_structure": "a calculated one from the Alexandria database"}, "values": {"sites": {"Rb": {"Vzz_1e21_V_per_m2": -2.57, "asymmetry": 0.0, "isotope": "87Rb", "quadrupole_coupling_size_MHz": 8.3, "highest_NQR_line_MHz": 4.15}, "Bi": {"Vzz_1e21_V_per_m2": 4.5, "asymmetry": 0.0, "Vzz_axis": "along c", "isotope": "209Bi", "quadrupole_coupling_size_MHz": 46.0, "highest_NQR_line_MHz": 7.66}, "Ni": {"Vzz_1e21_V_per_m2": 0.26, "asymmetry": 0.0, "isotope": "61Ni", "quadrupole_coupling_size_MHz": 1.03, "highest_NQR_line_MHz": 0.517}, "Cl": {"Vzz_1e21_V_per_m2": -9.17, "asymmetry": 0.52, "isotope": "35Cl", "quadrupole_coupling_size_MHz": 18.1, "highest_NQR_line_MHz": 9.45}}}, "ground_state": {"method": "r²SCAN+U+rVV10", "program": "our DFT code", "energy_above_hull_meV_per_atom": 47, "magnetic_order": "ferromagnetic", "kind_of_order_is_decided_in_this_method": false}, "notes_on_the_results": {"notes": ["By Löwdin's projections, Bi's p orbital along the axis of Vzz holds 0.59 electrons, and the two across it 0.61 each on average. These counts move charge from anions to cations, so they compare only between sites with like neighbours, and to about 0.03 electron. In our tests an imbalance of under 0.2 electron followed the gradient poorly.", "The remaining notes are on the crystal's structure and ground state.", "The magnetic order is undecided, since the lowest states are too close to rank with confidence."]}, "run_times": {"this_property": ["Our DFT code, r²SCAN+U+rVV10 single point with electric field gradients (9 atoms, 192 k-points, spin-polarised, 800 eV cutoff): 49 s on 16 vCPUs (Intel Xeon).", "Our DFT code, r²SCAN+U+rVV10 single point (9 atoms, 192 k-points, spin-polarised): 31 s on 16 vCPUs (Intel Xeon).", "Together these used 21 vCPU-minutes."]}}